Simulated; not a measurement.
{"reaction": "[Sn(H₂O)₅]²⁺ + I⁻ ⇌ [SnI(H₂O)₅]⁺", "what": "Binding of I⁻, to give Sn(II) with 1 × iodide, at a net charge of +1", "ligand": {"name": "iodide", "as_a_neutral_molecule": "HI", "SMILES_without_its_movable_protons,_and_with_its_donors_numbered": "[I-:1]"}, "about": "An equilibrium in water at 25 °C and infinite dilution, of the sort that decides what wet etches, cleans and polishes dissolve and keep in solution. A complex here has one central atom, and is given in its lowest form found, with whatever number of bound waters that has. Ions and ligands are crossed to fill series, so many of these species would really precipitate, polymerise or react further, or form too slowly to be seen, and none of that is considered.", "series": ["Binding of I⁻, to give M(II) with 1 × iodide, at a net charge of +1", "Binding of L, with a charge of −1, to give Sn(II) with 1 × L, at a net charge of +1", "Binding of I⁻, to give Sn(II) with n × iodide, at a net charge of +2 − n"], "method": {"solvent": "There are two models of the water, both inside a continuum. The fuller one gives each solute 12 explicit outer waters, beyond any that are bound to its centre. The other has no outer waters. The continuum has no hydrogen bonds, and hydrates small or highly charged ions too weakly, so without outer waters a reaction that neutralises charge is often too favourable by many powers of ten.", "structures": "The learned potential OrbMol-v2, with a cheap continuum and corrections from DFT, searched the number of bound waters, the donors, the protons' places, the shape and the conformation. The lowest forms were then relaxed in B3LYP-D4 by PySCF, in C-PCM water with SMD's radii, with def2-SVP on H to F, def2-TZVP on heavier atoms (less the main groups' f functions), and diffuse functions on N, chalcogens and halogens. They were ranked by their free energy in ωB97M-V, the main method, less 8 kJ/mol for each bound water, which is our estimate of its gain from outer waters. The lowest was given outer waters, as were any close second and any likely form with one or two more bound waters, which may last only among outer ones. The lowest of those was then taken, by that method and the potential's vibrations, or by DFT's own where those were in doubt. It's used in every method. The model with no outer waters uses the form from which that cluster was begun, which needn't be its own lowest. Except under its clusters, a species is described below as it is with no outer waters.", "outer_waters": "The learned potential searched about 250 arrangements of the outer waters on that form, and B3LYP-D4 relaxed the whole of the likeliest cluster in which the solute keeps its protons and ligands. Its vibrations are from one-sided differences of DFT's forces, less the potential's estimate of their anharmonic error. A solute X has the chemical potential of X(H₂O)₁₂, less that of (H₂O)₁₂ at a twelfth of the liquid's concentration. One minimum so stands for the liquid's many arrangements. Bound waters may come off as it relaxes, which leaves more than 12 outer ones, and those further ones are subtracted at water's own chemical potential. The solute's conformation isn't searched again among the waters, so it may keep an inner hydrogen bond that they would really open. A free ligand, or an ion with only water's ligands, usually has the mean of two or three independent searches. Any CCSD(T) value with outer waters is ωB97M-V's, plus what CCSD(T) changes in the reaction without them, in which each proton is for this counted as H₃O⁺ less H₂O. There is none if a species has another form among the waters.", "free_energies": "All methods share the terms for nuclear motion: a rigid rotor with B3LYP-D4's unscaled harmonic vibrations, from differences of its forces, with Grimme's free-rotor entropy for modes under about 100 cm⁻¹. Small imaginary wavenumbers, which waters' nearly free turns often give, count as real. The terms include the spin's multiplicity and the symmetry number, which for a complex and its clusters is that of its donors on the nearest ideal polyhedron, halved if it's chiral and its ligand isn't. A linear complex has the whole molecule's, if that is larger. Other forms, conformers and orbital degeneracy aren't counted. Solutes are at 1 mol/L, and water is the pure liquid.", "further_searches": "The outer waters of [Sn(H₂O)₅]²⁺ were searched three more times than usual, since its first result was in doubt, and it has the mean of the clusters that are given below.", "energies": "Final energies are single points by PySCF, in the def2-TZVPD basis with density fitting, in SMD's continuum of water at 25 °C, with SMD18's radii for Br and I and at least 2 Å for each metal. Elements past Kr have def2's scalar-relativistic core potentials, and there is no other relativity, no spin–orbit coupling and no counterpoise correction. The second continuum is C-PCM, with 1.2 times the van der Waals radii (1.32 Å for H, and at least 2.4 Å for metals) and no surface tensions. The values in a vacuum are on the same structures. There most ions with two or more negative charges don't bind their last electrons, which only the basis holds in. CCSD(T) is a composite estimate of its basis limit in a vacuum, with ωB97M-V's solvation energy added: Hartree–Fock in quadruple zeta, MP2's correlation extrapolated from triple and quadruple zeta (both by PySCF), and Psi4's DLPNO-CCSD(T) less its local MP2 in triple zeta, with its normal cut-offs, but for a tight one on pairs and looser ones on triples. The bases are jun-cc-pV(n+d)Z for H, B to F and Al to Cl, cc-pwCVnZ for the d block, and aug-cc-pwCVnZ less its highest diffuse shell for the heavier p block, with core potentials from Cu on. The d block's outer cores and the heavier p block's d shells are correlated, and other cores are frozen. On 14 small reactions of ours, the local approximation was 0.014 eV (0.6% of their mean size) from canonical CCSD(T) on average, and at most 0.04 eV (3%), and bound every complex a little too weakly.", "water": "With outer waters, a water molecule's chemical potential is the step from (H₂O)₁₂ to (H₂O)₁₃, by the means of about 16 searches of each. Without them, it's that of one molecule in the continuum, at 55.34 mol/L.", "properties": "Charges, spins and Wiberg's bond orders are of ωB97M-V's orbitals in SMD, in intrinsic atomic orbitals that are built on the free atoms' Hartree–Fock orbitals. The frontier levels are that calculation's too, where the lowest empty one is often a diffuse state, and the dipole is about the centre of mass.", "tests": "Of 464 species that were searched again with twice the starts, 13 came out over 14 kJ/mol lower with outer waters, which is 2.5 powers of ten in a constant, and 13 as much higher. The largest fall was 25 kJ/mol. Of 925 searches of outer waters on ions that had several, 1 ended over 25 kJ/mol above their middle one, or the lower of two. Such a stray is left out, but wouldn't be noticed in a complex with a ligand, which nearly always has only one. In 189 reactions with no outer waters, ωB97M-V/def2-QZVPPD was 2.9 kJ/mol from the main method on average (4.2% of their free energies' mean size). In 189 reactions with no outer waters, ωB97M-V by Psi4 was 0.9 kJ/mol from the main method on average (1.3% of their free energies' mean size).", "runs": "The runs below include those on rival forms, whose warnings needn't apply to the forms that are used."}, "doubts": ["Some of these results are doubtful; see the notes after them."], "results": [{"model": "with 12 outer waters", "equation": "[Sn(H₂O)₅]²⁺ + I⁻ ⇌ [SnI(H₂O)₅]⁺", "known_error": "Against 553 binding constants that were measured, or follow from measured constants, ωB97M-V's values with 12 outer waters were 2.5 powers of ten off on average (50% of their mean size), with a mean error of +1.8. The other methods' average misses were: PBE0-D3(BJ) 3.3, r²SCAN-D4 2.9, CCSD(T) 2.5 (on 131). Between like-charged cases that differ only in the ion or the ligand, the 2741 changes were off by 67% of their measured mean size, and 92% of the 1754 of a power of ten or more had the right sign. Within one oxidation state, the 2708 changes were off by 67% of their measured mean size, and 92% of the 1736 of a power of ten or more had the right sign. The check of ωB97M-V, whose marks were 2 powers of ten, 50% and 85%, was missed. For the 270 with a ligand that we class, like this one, as binding by one donor, the mean error was +0.3, with a standard deviation of 1.9. For the 137 with this case's charges, the mean error was +1.3, with a standard deviation of 2.0. For the 15 with this ion, the mean error was +0.1, with a standard deviation of 3.9. For the 4 with this ligand, the mean error was −0.8.", "scatter": "Independent searches of one solute's outer waters scatter by about 6 kJ/mol, which here is a standard deviation of about 1.3 in the value.", "log₁₀ K of binding": {"ωB97M-V": -1.8, "PBE0-D3(BJ)": -0.2, "r²SCAN-D4": -1.5, "CCSD(T)": -0.4}, "agreement": "The 4 methods agree in sign, and span 1.6, or 89% of ωB97M-V's value. They share the structures and the model of the water, whose errors aren't in that spread."}, {"model": "with no outer waters", "equation": "[Sn(H₂O)₅]²⁺ + I⁻ ⇌ [SnI(H₂O)₅]⁺", "known_error": "Against 553 binding constants that were measured, or follow from measured constants, ωB97M-V's values with no outer waters were 9.3 powers of ten off on average (185% of their mean size), with a mean error of +9.3. The other methods' average misses were: PBE0-D3(BJ) 10.0, r²SCAN-D4 10.1, LC-ωPBE-D3(BJ) 10.4, CCSD(T) 9.1 (on 188). Between like-charged cases that differ only in the ion or the ligand, the 2741 changes were off by 121% of their measured mean size, and 93% of the 1754 of a power of ten or more had the right sign. Within one oxidation state, the 2708 changes were off by 120% of their measured mean size, and 93% of the 1736 of a power of ten or more had the right sign. The check of ωB97M-V, whose marks were 2 powers of ten, 50% and 85%, was missed. For the 270 with a ligand that we class, like this one, as binding by one donor, the mean error was +6.9, with a standard deviation of 5.1. For the 137 with this case's charges, the mean error was +7.7, with a standard deviation of 4.2. For the 15 with this ion, the mean error was +10.8, with a standard deviation of 7.8. For the 4 with this ligand, the mean error was +4.8.", "log₁₀ K of binding": {"ωB97M-V": 3.5, "PBE0-D3(BJ)": 5.4, "r²SCAN-D4": 4.5, "LC-ωPBE-D3(BJ)": 4.2, "CCSD(T)": 4.8}, "agreement": "The 5 methods agree in sign, and span 1.9, or 54% of ωB97M-V's value. They share the structures and the model of the water, whose errors aren't in that spread.", "in_another_continuum": {"ωB97M-V in C-PCM": 6.8}}], "free_energy's_parts_kJ_per_mol": {"ωB97M-V energy in a vacuum": -872.3, "ωB97M-V SMD solvation": 833.4, "B3LYP-D4 nuclear motion, with spin and symmetry": 18.8, "total with no outer waters": -20.1, "ωB97M-V change to the model with outer waters": 30.1, "total with 12 outer waters": 10.0}, "species": [{"species": "[Sn(H₂O)₅]²⁺", "spin": "singlet", "coordination_number": 5, "shape": "irregular, and nearest to square pyramidal", "bonds_to_the_centre": [{"donor": "H₂O", "B3LYP-D4_lengths_Å": [2.319, 2.481, 2.482, 2.491, 2.507], "ωB97M-V_bond_orders": [0.33, 0.26, 0.25, 0.25, 0.25]}], "ωB97M-V_charges_e": {"Sn": 1.26, "H₂O, on average": 0.15}, "most_positive_proton": {"on": "O", "ωB97M-V_charge_e": 0.44, "B3LYP-D4_bond_length_Å": 0.973}, "ωB97M-V_levels_eV": {"highest filled": -10.221, "lowest empty": 0.489}, "ωB97M-V_dipole_D": 5.11, "ωB97M-V_SMD_solvation_energy_kJ_per_mol": -917.5, "CCSD_T1_diagnostic": 0.0118, "B3LYP-D4_zero_point_energy_kJ_per_mol": 315.7, "symmetry_number": 4, "searched": {"relaxations by the learned potential": 264, "constitutions ranked by DFT": 10, "forms that DFT began to relax": 6}, "other_forms": [{"form": "[Sn(H₂O)₆]²⁺", "spin": "singlet", "shape": "pentagonal pyramidal", "donors": {"H₂O": 6}, "free_energy_above_it_with_no_outer_waters_kJ_per_mol": {"ωB97M-V": 6.6, "PBE0-D3(BJ)": 8.4, "r²SCAN-D4": 5.4, "LC-ωPBE-D3(BJ)": 10.0}}, {"form": "[Sn(H₂O)₄]²⁺", "spin": "singlet", "shape": "seesaw", "donors": {"H₂O": 4}, "free_energy_above_it_with_no_outer_waters_kJ_per_mol": {"ωB97M-V": 3.4, "PBE0-D3(BJ)": 4.0, "r²SCAN-D4": 6.8, "LC-ωPBE-D3(BJ)": -0.4}}], "forms_compared_with_outer_waters": {"about": "Each is from its own search, and as DFT left it. Their free energies are by ωB97M-V and the learned potential's vibrations, and are unsure by about 10 kJ/mol. ", "forms": [{"form": "[Sn(H₂O)₅]²⁺", "spin": "singlet", "shape": "square pyramidal", "donors": {"H₂O": 5}, "free_energy_kJ_per_mol": 0}, {"form": "[Sn(H₂O)₆]²⁺", "spin": "singlet", "shape": "pentagonal pyramidal", "donors": {"H₂O": 6}}]}, "its_clusters_with_outer_waters": [{"hydrogen_bonds_given_to_the_outer_waters": 8, "hydrogen_bonds_taken_from_them": 2, "ωB97M-V_charge_on_them_e": 0.56, "B3LYP-D4_bonds_to_the_centre_Å": {"H₂O": [2.218, 2.295, 2.387, 2.653, 2.821]}, "ωB97M-V_chemical_potential_less_that_with_no_outer_waters_kJ_per_mol": -32.2}, {"hydrogen_bonds_given_to_the_outer_waters": 9, "hydrogen_bonds_taken_from_them": 3, "ωB97M-V_charge_on_them_e": 0.55, "B3LYP-D4_bonds_to_the_centre_Å": {"H₂O": [2.281, 2.332, 2.442, 2.587, 2.758]}, "ωB97M-V_chemical_potential_less_that_with_no_outer_waters_kJ_per_mol": -6.0}, {"hydrogen_bonds_given_to_the_outer_waters": 9, "hydrogen_bonds_taken_from_them": 2, "ωB97M-V_charge_on_them_e": 0.58, "B3LYP-D4_bonds_to_the_centre_Å": {"H₂O": [2.224, 2.322, 2.39, 2.698, 2.752]}, "ωB97M-V_chemical_potential_less_that_with_no_outer_waters_kJ_per_mol": -17.1}, {"hydrogen_bonds_given_to_the_outer_waters": 10, "hydrogen_bonds_taken_from_them": 2, "ωB97M-V_charge_on_them_e": 0.6, "B3LYP-D4_bonds_to_the_centre_Å": {"H₂O": [2.259, 2.321, 2.441, 2.565, 2.777]}, "ωB97M-V_chemical_potential_less_that_with_no_outer_waters_kJ_per_mol": -20.9}, {"hydrogen_bonds_given_to_the_outer_waters": 10, "hydrogen_bonds_taken_from_them": 2, "ωB97M-V_charge_on_them_e": 0.63, "B3LYP-D4_bonds_to_the_centre_Å": {"H₂O": [2.229, 2.364, 2.514, 2.525, 2.742]}, "ωB97M-V_chemical_potential_less_that_with_no_outer_waters_kJ_per_mol": -21.6}]}, {"species": "I⁻", "spin": "singlet", "ωB97M-V_most_negative_donor's_charge_e": -1.0, "ωB97M-V_levels_eV": {"highest filled": -8.031, "lowest empty": 1.075}, "ωB97M-V_dipole_D": 0.0, "ωB97M-V_SMD_solvation_energy_kJ_per_mol": -234.9, "CCSD_T1_diagnostic": 0.0065, "B3LYP-D4_zero_point_energy_kJ_per_mol": 0.0, "symmetry_number": 1, "its_clusters_with_outer_waters": [{"hydrogen_bonds_given_to_the_outer_waters": 0, "hydrogen_bonds_taken_from_them": 4, "ωB97M-V_charge_on_them_e": -0.2, "ωB97M-V_chemical_potential_less_that_with_no_outer_waters_kJ_per_mol": -5.4}, {"hydrogen_bonds_given_to_the_outer_waters": 0, "hydrogen_bonds_taken_from_them": 5, "ωB97M-V_charge_on_them_e": -0.24, "ωB97M-V_chemical_potential_less_that_with_no_outer_waters_kJ_per_mol": -13.8}, {"hydrogen_bonds_given_to_the_outer_waters": 0, "hydrogen_bonds_taken_from_them": 4, "ωB97M-V_charge_on_them_e": -0.22, "ωB97M-V_chemical_potential_less_that_with_no_outer_waters_kJ_per_mol": -7.8}]}, {"species": "[SnI(H₂O)₅]⁺", "spin": "singlet", "coordination_number": 6, "shape": "pentagonal pyramidal", "bonds_to_the_centre": [{"donor": "I", "B3LYP-D4_lengths_Å": [2.928], "ωB97M-V_bond_orders": [0.79]}, {"donor": "H₂O", "B3LYP-D4_lengths_Å": [2.538, 2.576, 2.628, 2.687, 2.744], "ωB97M-V_bond_orders": [0.22, 0.21, 0.18, 0.17, 0.15]}], "ωB97M-V_charges_e": {"Sn": 0.97, "I": -0.48, "H₂O, on average": 0.1}, "most_positive_proton": {"on": "O", "ωB97M-V_charge_e": 0.426, "B3LYP-D4_bond_length_Å": 0.972}, "ωB97M-V_levels_eV": {"highest filled": -8.982, "lowest empty": 0.369}, "ωB97M-V_dipole_D": 9.6, "ωB97M-V_SMD_solvation_energy_kJ_per_mol": -319.1, "CCSD_T1_diagnostic": 0.011, "B3LYP-D4_zero_point_energy_kJ_per_mol": 311.6, "symmetry_number": 5, "searched": {"relaxations by the learned potential": 132, "constitutions ranked by DFT": 5, "forms that DFT began to relax": 6}, "other_forms": [{"form": "[SnI(H₂O)₃]⁺", "spin": "singlet", "shape": "seesaw", "donors": {"I": 1, "H₂O": 3}, "free_energy_above_it_with_no_outer_waters_kJ_per_mol": {"ωB97M-V": -18.1, "PBE0-D3(BJ)": -18.6, "r²SCAN-D4": -16.5, "LC-ωPBE-D3(BJ)": -23.0}}, {"form": "[SnI(H₂O)₂]⁺", "spin": "singlet", "shape": "trigonal pyramidal", "donors": {"I": 1, "H₂O": 2}, "free_energy_above_it_with_no_outer_waters_kJ_per_mol": {"ωB97M-V": -13.2, "PBE0-D3(BJ)": -14.7, "r²SCAN-D4": -10.0, "LC-ωPBE-D3(BJ)": -20.6}}], "B3LYP-D4_harmonic_wavenumbers_cm⁻¹": "101i 27 28 48 59 63 70 84 84 92 108 117 121 133 135 143 156 175 227 263 305 336 369 405 418 420 444 462 504 511 1564 1568 1575 1576 1581 3710 3742 3744 3751 3753 3809 3823 3824 3830 3834", "B3LYP-D4_atoms_Å": "Sn 0.000 0.000 0.000; I -2.613 -1.089 0.745; O -1.050 0.878 -2.137; O 0.156 -1.881 -1.754; O 0.057 0.729 2.645; O -1.020 2.360 0.540; O 0.944 -2.231 1.162; H -1.774 1.504 -1.968; H -1.440 0.184 -2.695; H -0.668 -2.076 -2.230; H 0.377 -2.703 -1.285; H -0.393 0.112 3.245; H 0.970 0.771 2.973; H -0.482 3.073 0.159; H -0.812 2.368 1.492; H 0.286 -2.678 1.719; H 1.669 -2.012 1.770", "forms_compared_with_outer_waters": {"about": "Each is from its own search, and as DFT left it. Their free energies are by ωB97M-V and the learned potential's vibrations, and are unsure by about 10 kJ/mol. ", "forms": [{"form": "[SnI(H₂O)₅]⁺", "spin": "singlet", "shape": "pentagonal pyramidal", "donors": {"I": 1, "H₂O": 5}, "free_energy_kJ_per_mol": 0}, {"form": "[SnI(H₂O)₃]⁺", "spin": "singlet", "shape": "seesaw", "donors": {"I": 1, "H₂O": 3}, "free_energy_kJ_per_mol": 1}]}, "its_clusters_with_outer_waters": [{"hydrogen_bonds_given_to_the_outer_waters": 10, "hydrogen_bonds_taken_from_them": 7, "ωB97M-V_charge_on_them_e": 0.31, "B3LYP-D4_bonds_to_the_centre_Å": {"I": [2.975], "H₂O": [2.542, 2.574, 2.641, 2.751, 2.78]}, "ωB97M-V_chemical_potential_less_that_with_no_outer_waters_kJ_per_mol": 1.5}], "the_first_cluster's_B3LYP-D4_atoms_Å": "Sn 0.000 0.000 0.000; I -2.707 -1.108 0.548; O -0.674 0.757 -2.331; O 0.575 -1.894 -1.645; O 0.162 0.714 2.682; O -1.034 2.420 0.229; O 1.270 -2.013 1.379; H -1.447 1.376 -2.318; H -0.910 0.006 -2.928; H -0.010 -1.907 -2.439; H 0.514 -2.784 -1.219; H 0.244 -0.096 3.234; H 1.072 1.081 2.582; H -0.164 2.895 0.156; H -1.360 2.569 1.151; H 1.060 -1.946 2.339; H 2.173 -1.636 1.260; O 0.556 -4.153 -0.100; H -0.345 -4.415 0.142; H 0.821 -3.481 0.578; O 3.028 -0.559 -1.894; H 2.686 0.331 -2.140; H 2.230 -1.133 -1.909; O -2.629 2.604 -1.937; H -2.172 2.656 -1.060; H -3.495 2.211 -1.750; O -3.500 -2.549 -2.747; H -3.391 -2.279 -1.815; H -3.527 -3.519 -2.719; O -1.167 -1.538 -3.707; H -2.036 -1.949 -3.468; H -1.026 -1.701 -4.651; O 0.343 -1.725 3.945; H 0.794 -1.969 4.767; H -0.466 -2.293 3.883; O -1.909 -3.184 3.473; H -2.189 -2.763 2.638; H -1.702 -4.099 3.226; O -1.833 2.507 2.845; H -1.095 1.858 2.969; H -1.575 3.291 3.353; O 3.555 -0.613 0.750; H 4.469 -0.897 0.899; H 3.434 -0.570 -0.240; O 1.515 3.316 -0.081; H 1.698 2.867 -0.937; H 1.964 2.765 0.599; O 1.819 1.902 -2.491; H 0.899 1.563 -2.608; H 2.037 2.373 -3.310; O 2.621 1.677 1.915; H 3.046 0.878 1.513; H 3.288 2.068 2.499"}], "notes_on_the_results": {"doubts": ["[SnI(H₂O)₅]⁺: It has an imaginary wavenumber of 101i cm⁻¹, which was counted as real, so it may not be a minimum."]}, "run_times": ["a search by a learned potential (OrbMol-v2, with a cheap continuum), with single points by B3LYP-D4 in C-PCM water in PySCF, 2 runs (3 to 19 atoms): 18 to 232 s each on 8 vCPUs (AMD EPYC).", "relaxation of the likeliest forms by B3LYP-D4 in C-PCM water, in PySCF, 4 runs (13 to 19 atoms): 118 to 527 s each on 8 vCPUs (AMD EPYC, Intel Xeon).", "a search by a learned potential (OrbMol-v2, with a cheap continuum), with single points and forces by B3LYP-D4 in C-PCM water in PySCF, 2 runs (17 to 19 atoms): 97 to 189 s each on 8 vCPUs (AMD EPYC).", "relaxation of the likeliest forms by B3LYP-D4 in C-PCM water, in PySCF (3 atoms): 17 s on 4 vCPUs (AMD EPYC).", "vibrations by B3LYP-D4 in C-PCM water, in PySCF, 4 runs (3 to 13 atoms): 5 to 442 s each on 4 vCPUs (AMD EPYC, Intel Xeon).", "def2-TZVPD single points in PySCF, in four functionals in SMD water, and in ωB97M-V also in C-PCM and a vacuum, 10 runs (1 to 19 atoms): 9 to 294 s each on 4 vCPUs (AMD EPYC, Intel Xeon).", "vibrations by B3LYP-D4 in C-PCM water, in PySCF, 3 runs (16 to 19 atoms): 189 to 443 s each on 16 vCPUs (AMD EPYC).", "a search of outer waters by a learned potential (OrbMol-v2, with a cheap continuum), 12 runs (37 to 55 atoms): 407 to 1,272 s each on 32 vCPUs (AMD EPYC, Intel Xeon).", "relaxation with outer waters by B3LYP-D4 in C-PCM water, in PySCF, 12 runs (37 to 55 atoms): 264 to 1,214 s each on 16 vCPUs (AMD EPYC, Intel Xeon).", "def2-TZVPD single points in PySCF, in three functionals in SMD water, 9 runs (47 to 55 atoms): 682 to 1,087 s each on 16 vCPUs (AMD EPYC, Intel Xeon).", "vibrations with outer waters by B3LYP-D4 in C-PCM water, in PySCF, 15 runs (37 to 53 atoms): 628 to 2,733 s each on 32 vCPUs (AMD EPYC, Intel Xeon).", "single point by B3LYP-D4 in C-PCM water, in PySCF (1 atoms): 11 s on 4 vCPUs (Intel Xeon).", "def2-TZVPD single points in PySCF, in three functionals in SMD water, 3 runs (37 atoms): 615 to 781 s each on 8 vCPUs (AMD EPYC)."]}